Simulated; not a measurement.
{"formula": "RbH2PO3", "space_group": "P2_1/c", "property": "band gap", "method": {"name": "HSE06, without phonons or spin–orbit coupling, but for the values that name the coupling", "program": "dft"}, "notes": ["HSE06's band edges were sought on its k-mesh, at points where the ground state's bands lie at or near their edges, and where its own levels pointed to a narrower gap. So a place that symmetry doesn't fix is usually taken from those bands, and is only rough.", "Coordinates of k are in the reciprocal axes of the conventional cell."], "structure": {"cell": {"a": 7.547, "b": 8.695, "c": 12.535, "beta": 102.59}, "sites": [["Rb", "4e", 0.0531, 0.0192, 0.2305], ["Rb", "4e", 0.3992, 0.2408, 0.4875], ["H", "4e", 0.1945, 0.5906, 0.0187], ["H", "4e", 0.2676, 0.5916, 0.5487], ["H", "4e", 0.2357, 0.1505, 0.6931], ["H", "4e", 0.3704, 0.6384, 0.2444], ["P", "4e", 0.0719, 0.715, 0.0027], ["P", "4e", 0.4738, 0.5022, 0.2529], ["O", "4e", -0.0008, 0.7368, 0.1036], ["O", "4e", 0.062, 0.1891, 0.604], ["O", "4e", 0.1943, 0.6436, 0.4815], ["O", "4e", 0.3297, 0.1291, 0.7612], ["O", "4e", 0.395, 0.0052, 0.1374], ["O", "4e", 0.4497, 0.5149, 0.847]], "relaxed_in": "r²SCAN", "starting_structure": "a measured one from the Crystallography Open Database"}, "values": {"band_gap_eV": 8.1, "gap_type": "indirect, but nearly direct", "valence_top_at": "Γ", "conduction_bottom_at": "near k = (0, 0.33, 0)", "least_direct_gap_eV": 8.13, "least_direct_gap_at": "near k = (0.14, 0.25, −0.01)", "band_gap_with_spin_orbit_eV": 8.1}, "ground_state": {"method": "r²SCAN", "program": "dft", "energy_above_hull_meV_per_atom": 4, "band_gap_eV": 7.08, "magnetic_order": "none"}, "notes_on_the_results": {"notes": ["At their nearest, the two edges' k-points lie 0.24 Å⁻¹ apart.", "Spin–orbit coupling doesn't change the gap in r²SCAN on this structure, and so is taken not to change HSE06's."], "on_the_method": {"known_error": "In our tests on 19 crystals other than halides to which it gave over 6 eV, HSE06 missed the measured gap, mostly an edge of absorption, by 0.65 eV on average, and was usually too narrow."}}, "run_times": {"this_property": ["HSE06 single point with band energies (56 atoms, 12 k-points, bands at 8 k-points): 43 s on 32 vCPUs (AMD EPYC).", "r²SCAN+SOC single point with band energies (56 atoms, 12 k-points, with a search for the band edges over many further k-points): 50 s on 16 vCPUs (AMD EPYC).", "Together these used 36 vCPU-minutes.", "Of these, the runs added for a study of the band edges with spin–orbit coupling (methods run: r²SCAN+SOC) used 13 vCPU-minutes.", "A calculation may also rest on runs that weren't added for it."]}}